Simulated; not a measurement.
{"material": "amorphous SiO₂/largely crystalline HfO₂ with an oxide layer of 50% Al and 50% Zr", "family": "dipole layers between amorphous silica and largely crystalline hafnia", "design": {"dopant": "Al", "codopant": "Zr", "share": 50}, "added_cations_1e14_per_cm2": {"Al": 3.63, "Zr": 3.63}, "method": "Learned potentials made this structure. NEP89 quenched the two films, and PET-MAD relaxed them, and then, with every mass set to 25 u, melted the middle of the stack at 5000 K, held it at 3200 K for 4.5 ps, cooled it to 1400 K in 9 ps and then to 100 K, and relaxed it. r²SCAN at 500 eV (PAW, Γ point, dipole correction) then relaxed it for up to 12 steps, towards 0.12 eV/Å. Atoms tagged 0 stayed where the potentials put them, and those tagged 2 moved as one body. The undoped stacks' and crystalline oxides' values were calculated beforehand in the DFT code, with the same PAW files. A threshold shift is the vacuum step of a blank, which is the same stack with a layer of HfO₂, less this stack's.", "check_against_measurements": "This method missed its check: for six elements, differences between mean shifts were 0.32 V off, where 0.25 was allowed and predicting no change gives 0.44. That supports a large change's direction, and not its size. The other quantities are unchecked. Measured with Al alone, in other stacks: +40 mV for each 10¹⁴/cm² (Suarez-Segovia et al., IEEE Electron Device Letters), and +0.12 V for 0.56 nm of its oxide (Zheng et al., IEEE Transactions on Electron Devices, 2022). No measured shift was compared for Zr.", "limits": "There is no silicon channel, gate metal or fixed charge, and the layer was put at the interface by hand. The potentials have no explicit long-range electrostatics. PET-MAD's energies favour large dipoles more than r²SCAN's do, so it probably exaggerates differences between layers. The slab's free faces can set its gap. The melt's height is fixed by an assumed volume for each oxide, which the added thickness mostly repeats.", "note": "This is one small glass. Its step scatters from glass to glass by 0.6 to 1.2 V, depending on the layer, so only the mean of many is a prediction. A state's shares are as the DFT code divides it among the atoms, and another division would give other shares.", "zero_of_the_shifts": "The blank only adds HfO₂ to HfO₂, which should shift nothing, yet its vacuum step lies 0.26 ± 0.05 V from that of the stack with no layer, for an unknown cause. So the zero of these shifts is unsure by about that much, and those from the blank were mostly more negative than the measured ones.", "threshold_shift_of_all_cells_V": {"mean": 0.092, "standard_error": 0.076, "cells": 128, "mean_from_the_stack_with_no_layer": 0.357}, "r2SCAN": {"vacuum_step_hafnia_less_silica_eV": -2.219, "slab_gap_eV": 3.646, "highest_filled_state_shares": {"O": 0.95, "Si": 0.03, "Hf": 0.01, "Al": 0.0, "Zr": 0.0}, "lowest_empty_state_shares": {"O": 0.39, "Si": 0.0, "Hf": 0.61, "Al": 0.0, "Zr": 0.0}, "threshold_shift_V": 1.164, "largest_force_left_eV_per_angstrom": 0.095, "dopants": {"Al": {"effective_coordination_number": 4.06, "oxygen_bond_angstrom": 1.79, "share_of_its_oxygens_on_Si": 0.24, "share_of_its_oxygens_on_Hf": 0.71}, "Zr": {"effective_coordination_number": 4.94, "oxygen_bond_angstrom": 2.074, "share_of_its_oxygens_on_Si": 0.42, "share_of_its_oxygens_on_Hf": 0.53}}, "Si_O_Si_bridges": 41, "oxygens_on_one_Si": 14, "O_O_bonds": 0}, "structure_from_the_learned_potentials": {"cell_angstrom": [10.5, 10.5, 29.0], "elements": "O Si O O O Si Si Si Si O O Si O O Si O O Si O O O Si O O O O O Si Si Si O O O O O Si O Si O Si O O O Si Si O O O Si Si O O Si O Si O O O O O O Si O O Si O O O O O O Si Hf O O Hf O Hf O Hf O O Hf O Hf O O O O O Hf Hf Hf O O Hf O O O Hf O Hf O Hf O O O O Hf Hf Hf Hf O Hf O O O Hf O O O O O Hf O Hf O O O O Hf O O O O Hf O O O O O Hf O O O O O Al Zr O Al O O Zr O O O O O Al Zr Zr O O O Al", "tags": "0001011010000111101011011110001101000101110000011001111010000110010101112222112111222211111122212211222211112211122221122121221111122111212222111111111111111111111111", "positions_angstrom": [[9.705, 2.914, 5.345], [5.353, 4.503, 6.756], [2.316, 9.972, 5.87], [6.531, 4.144, 11.185], [0.91, 6.389, 7.685], [0.34, 7.312, 11.233], [6.826, 10.001, 10.745], [0.956, 6.766, 6.086], [6.529, 0.515, 15.224], [6.154, 0.969, 7.951], [7.594, 1.298, 5.783], [10.492, 2.656, 8.495], [0.578, 3.699, 7.4], [9.624, 7.591, 10.192], [5.19, 4.605, 12.013], [1.584, 6.845, 10.286], [1.906, 0.398, 12.77], [9.18, 1.547, 6.121], [7.501, 9.044, 9.638], [6.654, 5.392, 6.376], [0.298, 3.649, 12.91], [2.164, 9.605, 11.817], [1.204, 1.643, 8.873], [2.181, 10.026, 10.243], [7.636, 0.898, 10.676], [5.299, 10.318, 10.263], [0.002, 6.25, 12.39], [7.882, 5.614, 7.382], [3.874, 9.891, 6.406], [2.011, 6.292, 8.871], [0.91, 8.597, 12.009], [7.271, 6.482, 10.395], [5.508, 2.968, 6.239], [5.114, 3.947, 13.489], [10.183, 0.298, 5.772], [0.75, 9.684, 6.335], [4.953, 0.424, 5.703], [8.123, 7.585, 9.571], [9.308, 1.839, 7.72], [3.951, 3.791, 9.361], [10.089, 0.084, 10.131], [4.06, 4.141, 10.959], [0.666, 5.363, 5.263], [6.073, 1.426, 6.386], [3.725, 6.947, 6.568], [9.153, 5.271, 6.537], [5.13, 4.514, 8.377], [2.536, 4.652, 9.042], [9.769, 4.796, 12.528], [10.303, 4.247, 6.078], [4.221, 5.457, 6.111], [9.68, 2.695, 9.918], [0.98, 0.096, 9.296], [6.194, 9.018, 20.087], [7.623, 4.886, 10.266], [3.804, 10.355, 7.97], [8.998, 4.709, 11.1], [2.442, 7.147, 5.632], [4.506, 8.368, 6.331], [0.769, 9.697, 7.968], [0.193, 8.203, 5.869], [9.111, 9.504, 15.058], [6.62, 9.154, 12.103], [7.91, 7.113, 8.032], [4.909, 0.551, 8.92], [3.549, 9.06, 12.538], [7.689, 4.542, 8.603], [4.193, 2.139, 9.219], [3.37, 6.848, 8.165], [7.4, 1.869, 15.233], [2.821, 10.185, 16.266], [9.213, 1.33, 10.728], [0.928, 6.592, 23.298], [0.92, 2.59, 21.73], [0.928, 5.116, 21.914], [4.426, 1.338, 23.311], [10.499, 6.609, 18.735], [3.039, 10.436, 18.23], [2.678, 5.442, 23.731], [9.816, 10.42, 18.36], [2.876, 8.988, 20.088], [9.235, 9.774, 16.654], [6.175, 4.002, 22.204], [6.178, 0.19, 23.737], [0.924, 1.335, 23.31], [7.924, 10.369, 21.916], [9.826, 1.26, 20.003], [5.223, 6.586, 17.439], [7.763, 0.613, 18.748], [7.982, 5.78, 18.756], [4.231, 2.471, 19.545], [8.124, 2.389, 19.583], [7.926, 6.591, 23.301], [4.423, 7.839, 21.723], [0.926, 10.37, 21.909], [0.405, 1.704, 13.626], [2.675, 2.632, 23.685], [7.921, 2.592, 21.725], [2.535, 1.206, 19.93], [9.706, 4.985, 18.087], [6.178, 7.881, 23.678], [7.925, 1.34, 23.309], [4.427, 10.366, 21.922], [2.676, 4.0, 22.209], [0.585, 1.488, 17.795], [3.206, 2.005, 17.691], [5.167, 0.782, 14.372], [5.982, 6.39, 19.902], [6.176, 9.253, 22.206], [9.675, 9.256, 22.195], [6.16, 4.947, 18.165], [1.867, 2.731, 16.376], [7.24, 8.487, 17.92], [4.427, 6.586, 23.306], [2.67, 7.884, 23.676], [9.668, 2.636, 23.687], [7.922, 7.841, 21.716], [1.076, 7.956, 19.614], [1.142, 9.445, 18.326], [9.677, 5.447, 23.728], [4.425, 5.115, 21.915], [5.021, 0.764, 19.046], [9.676, 7.887, 23.666], [4.469, 7.649, 19.543], [4.423, 2.588, 21.726], [2.675, 9.252, 22.201], [6.059, 10.392, 16.653], [6.211, 4.228, 16.208], [9.722, 3.828, 19.942], [8.342, 3.316, 17.721], [0.959, 2.405, 19.596], [9.677, 0.192, 23.726], [6.176, 5.44, 23.729], [10.311, 2.832, 15.455], [2.701, 6.584, 19.185], [7.724, 7.582, 19.623], [2.671, 0.19, 23.73], [4.278, 4.285, 18.466], [7.926, 5.119, 21.913], [0.928, 7.841, 21.712], [6.173, 2.633, 23.68], [9.674, 4.004, 22.21], [9.58, 8.868, 19.931], [4.543, 8.977, 18.03], [9.507, 1.496, 12.266], [6.269, 3.388, 19.796], [6.72, 7.06, 14.759], [6.271, 10.114, 18.474], [5.41, 7.965, 13.111], [4.564, 8.602, 14.855], [8.444, 6.48, 14.82], [7.492, 9.798, 14.683], [9.333, 7.945, 14.718], [8.42, 3.488, 15.59], [8.654, 4.972, 13.796], [5.099, 6.224, 12.299], [2.523, 3.816, 20.127], [2.234, 1.758, 14.718], [8.956, 5.476, 16.25], [4.804, 4.036, 15.168], [5.861, 8.144, 16.353], [3.35, 10.465, 14.421], [3.218, 4.086, 15.816], [1.205, 4.156, 17.947], [10.122, 0.047, 14.401], [2.653, 4.911, 18.721]]}, "structure_after_r2SCAN": {"cell_angstrom": [10.5, 10.5, 29.0], "elements": "O Si O O O Si Si Si Si O O Si O O Si O O Si O O O Si O O O O O Si Si Si O O O O O Si O Si O Si O O O Si Si O O O Si Si O O Si O Si O O O O O O Si O O Si O O O O O O Si Hf O O Hf O Hf O Hf O O Hf O Hf O O O O O Hf Hf Hf O O Hf O O O Hf O Hf O Hf O O O O Hf Hf Hf Hf O Hf O O O Hf O O O O O Hf O Hf O O O O Hf O O O O Hf O O O O O Hf O O O O O Al Zr O Al O O Zr O O O O O Al Zr Zr O O O Al", "tags": "0001011010000111101011011110001101000101110000011001111010000110010101112222112111222211111122212211222211112211122221122121221111122111212222111111111111111111111111", "positions_angstrom": [[9.705, 2.914, 5.345], [5.353, 4.503, 6.756], [2.316, 9.972, 5.87], [6.577, 4.228, 11.186], [0.91, 6.389, 7.685], [0.37, 7.452, 11.185], [6.871, 10.051, 10.704], [0.956, 6.766, 6.086], [6.689, 0.781, 15.033], [6.154, 0.969, 7.951], [7.594, 1.298, 5.783], [10.492, 2.656, 8.495], [0.578, 3.699, 7.4], [9.646, 7.711, 10.156], [5.216, 4.685, 11.977], [1.598, 6.921, 10.262], [2.01, 0.568, 12.656], [9.18, 1.547, 6.121], [7.519, 9.116, 9.564], [6.654, 5.392, 6.376], [0.379, 3.822, 12.778], [2.21, 9.718, 11.767], [1.204, 1.643, 8.873], [2.22, 10.062, 10.183], [7.668, 0.95, 10.698], [5.326, 10.337, 10.264], [0.01, 6.416, 12.354], [7.882, 5.614, 7.382], [3.874, 9.891, 6.406], [2.011, 6.292, 8.871], [0.953, 8.724, 11.982], [7.302, 6.558, 10.389], [5.508, 2.968, 6.239], [5.177, 4.076, 13.468], [10.183, 0.298, 5.772], [0.75, 9.684, 6.335], [4.953, 0.424, 5.703], [8.144, 7.651, 9.539], [9.308, 1.839, 7.72], [3.954, 3.791, 9.358], [10.113, 0.122, 10.165], [4.098, 4.133, 10.956], [0.666, 5.363, 5.263], [6.073, 1.426, 6.386], [3.725, 6.947, 6.568], [9.153, 5.271, 6.537], [5.13, 4.514, 8.377], [2.533, 4.663, 9.072], [9.819, 4.948, 12.434], [10.303, 4.247, 6.078], [4.221, 5.457, 6.111], [9.692, 2.735, 9.911], [0.976, 0.106, 9.282], [6.37, 9.372, 19.918], [7.645, 4.96, 10.24], [3.804, 10.355, 7.97], [9.056, 4.814, 11.017], [2.442, 7.147, 5.632], [4.506, 8.368, 6.331], [0.769, 9.697, 7.968], [0.193, 8.203, 5.869], [9.276, 9.728, 14.958], [6.712, 9.192, 12.061], [7.91, 7.113, 8.032], [4.909, 0.551, 8.92], [3.598, 9.175, 12.462], [7.689, 4.542, 8.603], [4.188, 2.137, 9.222], [3.37, 6.848, 8.165], [7.537, 2.145, 15.059], [2.996, 10.526, 16.125], [9.241, 1.383, 10.743], [1.11, 6.947, 23.125], [1.101, 2.945, 21.557], [1.109, 5.47, 21.741], [4.608, 1.693, 23.137], [10.677, 6.964, 18.521], [3.217, 10.77, 18.082], [2.859, 5.796, 23.557], [10.004, 10.748, 18.207], [3.062, 9.323, 19.92], [9.403, 9.997, 16.553], [6.357, 4.356, 22.031], [6.36, 0.544, 23.563], [1.106, 1.69, 23.137], [8.105, 10.723, 21.743], [10.006, 1.603, 19.842], [5.391, 6.914, 17.318], [7.94, 0.934, 18.583], [8.172, 6.116, 18.626], [4.408, 2.809, 19.376], [8.298, 2.708, 19.422], [8.108, 6.946, 23.128], [4.604, 8.194, 21.549], [1.108, 10.725, 21.735], [0.547, 1.905, 13.523], [2.856, 2.986, 23.511], [8.103, 2.946, 21.551], [2.714, 1.555, 19.775], [9.879, 5.321, 17.933], [6.36, 8.236, 23.505], [8.107, 1.694, 23.135], [4.609, 10.721, 21.748], [2.858, 4.354, 22.035], [0.767, 1.811, 17.638], [3.372, 2.343, 17.533], [5.34, 0.98, 14.147], [6.173, 6.743, 19.765], [6.357, 9.608, 22.033], [9.857, 9.61, 22.021], [6.343, 5.291, 18.044], [2.014, 3.029, 16.208], [7.387, 8.806, 17.764], [4.608, 6.941, 23.132], [2.851, 8.239, 23.502], [9.85, 2.99, 23.513], [8.103, 8.196, 21.542], [1.261, 8.279, 19.436], [1.325, 9.778, 18.174], [9.859, 5.801, 23.555], [4.607, 5.47, 21.742], [5.205, 1.111, 18.873], [9.858, 8.241, 23.492], [4.647, 7.979, 19.369], [4.604, 2.942, 21.552], [2.856, 9.607, 22.027], [6.212, 10.706, 16.479], [6.351, 4.512, 16.116], [9.898, 4.174, 19.787], [8.527, 3.628, 17.585], [1.137, 2.756, 19.429], [9.859, 0.546, 23.553], [6.358, 5.794, 23.556], [10.455, 3.076, 15.325], [2.876, 6.914, 18.996], [7.908, 7.93, 19.456], [2.853, 0.544, 23.556], [4.466, 4.628, 18.328], [8.107, 5.473, 21.74], [1.11, 8.195, 21.538], [6.355, 2.987, 23.506], [9.856, 4.358, 22.036], [9.768, 9.207, 19.771], [4.718, 9.313, 17.865], [9.562, 1.62, 12.266], [6.458, 3.735, 19.653], [6.813, 7.282, 14.629], [6.442, 10.446, 18.3], [5.415, 8.065, 13.002], [4.684, 8.862, 14.741], [8.542, 6.719, 14.67], [7.678, 10.06, 14.561], [9.453, 8.171, 14.594], [8.562, 3.745, 15.461], [8.717, 5.148, 13.705], [5.08, 6.31, 12.213], [2.691, 4.176, 19.951], [2.419, 2.063, 14.546], [9.084, 5.757, 16.107], [4.916, 4.337, 15.121], [6.011, 8.458, 16.203], [3.503, 10.723, 14.272], [3.325, 4.466, 15.744], [1.361, 4.476, 17.791], [10.341, 0.244, 14.346], [2.831, 5.24, 18.515]]}, "run_times": ["melt and quench of 2 cells with the learned potential PET-MAD, 64 runs (166 atoms): 2,160 to 4,729 s each on 4 vCPUs (Intel Xeon).", "r²SCAN relaxation, 128 runs (166 atoms): 83 to 837 s each on 16 vCPUs (AMD EPYC, Intel Xeon).", "HSE06 single point, 4 runs (166 atoms): 379 to 714 s each on 16 vCPUs (AMD EPYC, Intel Xeon)."]}